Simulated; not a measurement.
{"formula": "CaBi4Cu3O12", "space_group": "Im-3", "property": "relaxed structure and formation energy", "method": {"name": "r²SCAN", "program": "dft", "known_error": "On oxides and halides in our tests, it missed measured formation enthalpies by 0.07 eV per atom and volumes by 1% on average. Its competing phases and elements may have used any of our builds. Put on one zero, their energies agreed within 0.13 meV per atom in nine of ten, but about one magnetic run in fifty ended in another state."}, "notes": ["A learned potential took the relaxation's first steps, and DFT finished it. No distortion of lower symmetry was looked for, except any that an order of spins or orbitals brings, so the crystal may be unstable against one.", "The values with spin–orbit coupling rest on a further run, with no atom moved and the spins started along c. All the others leave it out. In our tests on four compounds of Pb, formation energies lay 0.12 eV per atom below measured enthalpies on average without the coupling, and 0.03 below with it.", "The hull is built from a list of measured and predicted phases of these elements, in the same method. Most of those were relaxed by a learned potential and then loosely by DFT, which in a few left the potential's cell as it was.", "In our tests the cohesive energies of 22 transition metals missed by 0.4 eV per atom on average, and a compound carries its elements' errors in proportion.", "Without spin–orbit coupling, which lowers free atoms of Tl, Pb, Bi and Po, the cohesive energy is too high.", "The states at the Fermi level are averaged over about 0.1 eV.", "The formation energy is relative to fcc Ca, rhombohedral Bi, fcc Cu and O₂ molecules.", "Our list of phases has no other structure of this formula, so none was compared.", "The relaxed crystal is itself among the listed phases, one from the Materials Project.", "r²SCAN binds monovalent Cu in oxides too weakly against divalent Cu and the metal, by about 0.1 eV for each Cu atom in our test against measurement. So it makes Cu₂O unstable against CuO and Cu, though the real one is stable.", "Without a U, r²SCAN can turn an insulating oxide or halide with moments into a metal.", "r²SCAN can give a metal moments that are too large, or that the real one lacks, and can choose the wrong order."], "values": {"formation_energy_eV_per_atom": -1.142, "energy_above_hull_meV_per_atom": 123, "cohesive_energy_eV_per_atom": 3.99, "band_gap_eV": 0.0, "states_at_fermi_level_per_eV_per_atom": 0.1, "unenhanced_sommerfeld_coefficient_mJ_per_K2_per_mol_of_atoms": 0.25, "density_g_per_cm3": 7.9, "volume_Å3_per_atom": 13.23, "magnetic_order": "antiferromagnetic", "kind_of_order_is_decided_in_this_method": true, "net_moment_μB_per_formula_unit": 0.0, "formation_energy_with_spin_orbit_eV_per_atom": -1.044, "band_gap_with_spin_orbit_eV": 0.0, "states_at_fermi_level_with_spin_orbit_per_eV_per_atom": 0.11, "dimensions_of_bonding": 3, "is_polar": false, "nearest_neighbours_Å": {"Cu–O": 1.95, "Bi–O": 2.22, "Ca–O": 2.86}, "neighbours": {"Ca": "12 O at 2.86 Å [CaO₁₂ icosahedron]", "Bi": "6 O at 2.22 Å [BiO₆ octahedron]", "Cu": "4 O at 1.95 Å [CuO₄ square, angles 81 to 99°]", "O": "1 Cu at 1.95 Å, 2 Bi at 2.22 Å and 1 Ca at 2.86 Å"}, "shortest_distances_of_other_pairs_Å": {"Ca–Bi": 3.5, "Bi–Cu": 3.5}, "lowest_mixture_of_other_formulas": [{"formula": "Bi4O7", "space_group": "P-1", "share_of_atoms": 0.44, "formation_energy_eV_per_atom": -1.197, "structure_is_from": "the Materials Project"}, {"formula": "CaCu2O4", "space_group": "I4_1/a", "share_of_atoms": 0.35, "formation_energy_eV_per_atom": -1.502, "structure_is_from": "the Materials Project"}, {"formula": "BiCu2O4", "space_group": "I4_1/a", "share_of_atoms": 0.14, "formation_energy_eV_per_atom": -0.937, "structure_is_from": "our own calculations"}, {"formula": "Bi2CuO4", "space_group": "P4/ncc", "share_of_atoms": 0.07, "formation_energy_eV_per_atom": -1.162, "structure_is_from": "the Materials Project"}], "energy_above_that_mixture_meV_per_atom": 123}, "structure": {"cell": {"a": 8.089}, "sites": [["Ca", "2a", 0, 0, 0], ["Bi", "8c", 0.25, 0.25, 0.25], ["Cu", "6b", 0, 0.5, 0.5], ["O", "24g", 0, 0.1573, 0.3171]], "relaxed_in": "r²SCAN", "before_relaxation": {"source": "a calculated one from the Alexandria database", "space_group": "Im-3", "cell": {"a": 8.205}, "sites": [["Ca", "2a", 0, 0, 0], ["Bi", "8c", 0.25, 0.25, 0.25], ["Cu", "6b", 0, 0.5, 0.5], ["O", "24g", 0, 0.1543, 0.3205]]}}, "notes_on_the_results": {"notes": ["Through its 12 O, Ca shares faces with 8 Bi, and edges with 6 Cu. Through its 6 O, Bi shares faces with 2 Ca, and corners with 6 Bi (Bi–O–Bi 131°) and 6 Cu. Through its 4 O, Cu shares edges with 2 Ca, and corners with 8 Bi."]}, "run_times": {"relaxation_and_ground_state": ["The learned potential PET-MAD, first guess at the structure, which DFT may not use (20 atoms): 15 s on 4 vCPUs (AMD EPYC).", "r²SCAN single point, 4 runs (20 atoms): from 8 s (4×4×4 k-mesh, light settings) to 17 s (4×4×4 k-mesh, spin-polarised, light settings) on 4 vCPUs, summing to 50 s.", "r²SCAN single point, 5 runs (spin-polarised): from 12 s (40 atoms, 32 k-points, light settings) to 20 s (20 atoms, 432 k-points) on 16 vCPUs, summing to 75 s.", "r²SCAN relaxation (20 atoms, 6×6×6 k-mesh, spin-polarised, 5 steps): 17 s on 16 vCPUs (Intel Xeon).", "r²SCAN single point with band energies (40 atoms, 6×6×6 k-mesh, bands at 35 k-points, spin-polarised): 96 s on 16 vCPUs (Intel Xeon).", "r²SCAN single point with density of states (40 atoms, 32 k-points, 256-point k-mesh for the density of states, spin-polarised): 33 s on 16 vCPUs (Intel Xeon).", "r²SCAN+SOC single point with density of states (40 atoms, 32 k-points, 256-point k-mesh for the density of states): 5.0 min on 16 vCPUs (Intel Xeon).", "Together these used 2.4 vCPU-hours."]}}